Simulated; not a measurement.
{"formula": "BaSr2V2O8", "space_group": "R-3m", "property": "refractive index and optical absorption", "method": {"name": "r²SCAN by independent particles, moved to HSE06's gap, without excitons, local fields, phonons or spin–orbit coupling", "program": "dft", "known_error": "In our tests on 54 crystals with direct gaps over 1.2 eV, it missed the refractive index measured below the gap by 3% on average, while Abbe numbers were about a quarter too high, and absorption near the edge was often only half the measured."}, "notes": ["The onsets share the error of HSE06's gap. In our tests on 35 oxides of early transition metals to which it gave over 4 eV, HSE06's gap was always wider than the measured one, mostly an edge of absorption, by 1.0 eV on average.", "Coordinates of k are in the reciprocal axes of the conventional cell.", "The remaining notes are on the crystal's structure and ground state.", "In our tests on thirteen oxides of pentavalent V, the gap in r²SCAN was from 13% narrower than the measured one to 30% wider, and more often wider."], "structure": {"cell": {"a": 5.651, "c": 20.487}, "sites": [["Ba", "3a", 0, 0, 0], ["Sr", "6c", 0, 0, 0.2036], ["V", "6c", 0, 0, 0.4091], ["O", "6c", 0, 0, 0.3258], ["O", "18h", 0.164, 0.836, 0.562]], "relaxed_in": "r²SCAN", "starting_structure": "a calculated one, made by putting other elements into a structure from the Materials Project or the Crystallography Open Database and relaxing it with the learned potential PET-OMat"}, "values": {"refractive_index_at_long_wavelengths": 1.96, "electronic_permittivity": 3.84, "refractive_index_at_589_nm": 2.0, "refractive_index_at_589_nm_by_polarisation": {"across c": 1.99, "along c": 2.02}, "birefringence_at_long_wavelengths": 0.023, "birefringence_at_589_nm": 0.025, "abbe_number": 33, "onset_of_direct_absorption_at_1_per_μm_eV": 5.47, "onset_above_band_gap_eV": 0.15, "onset_of_direct_absorption_at_10_per_μm_eV": 5.51, "direct_absorption_at_589_nm_per_μm": 0, "efficiency_of_an_ideal_solar_cell_0.5_μm_thick_by_direct_absorption_percent": 0.0}, "ground_state": {"method": "r²SCAN", "program": "dft", "energy_above_hull_meV_per_atom": 0, "magnetic_order": "none"}, "notes_on_the_results": {"notes": ["Every transition is moved up by 1.21 eV, which makes the least direct gap 5.47 eV, as in HSE06. The band gap in HSE06 is 5.32 eV, and without phonons nothing is absorbed between the two.", "The transition across r²SCAN's least direct gap, at the zone-boundary point k = (0.5, 0, 0.5), is weak: its Kane energy 2|p|²/m is 0.54 eV, as a mean over polarisations (0.20 across c and 1.2 along c). The first transition at that point whose mean Kane energy is 1 eV or more lies 1.71 eV higher. But absorption is strong just above that gap, so the transition across the least direct gap doesn't describe the edge.", "Up to 12 eV, the mean ε₂, smoothed, has peaks of 5.4 at 6.0 eV, 5.4 at 7.5 eV, 6.3 at 9.2 eV and 4.5 at 10.1 eV."]}, "run_times": {"this_property": ["HSE06 single point with band energies (13 atoms, 36 k-points, bands at 3 k-points): 16 s on 16 vCPUs (AMD EPYC).", "r²SCAN single point with independent-particle optics, 2 runs (13 atoms, 108 k-points): 14 s (1 k-point for the optics, 49 empty bands) and 6.8 min (66 empty bands) on 4 vCPUs (AMD EPYC).", "Together these used 32 vCPU-minutes."]}}